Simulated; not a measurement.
{"formula": "Li2GeO3", "space_group": "Cmc2_1", "property": "the elastic constants, and the bulk, shear and Young's moduli, in HSE06", "method": {"name": "small strains in HSE06, starting from the crystal as relaxed in HSE06", "program": "dft", "run_in": "HSE06", "as_run": ["The DFT code strained the relaxed crystal in HSE06. Its stresses are corrected for a coarse k-mesh by runs of r²SCAN."], "in_general": "The crystal is relaxed in HSE06, with D3 dispersion if its ground state is in HSE06+D3 or has layers, chains or molecules, and strained slightly along each independent direction, in its magnetic order. Each cell's atoms are relaxed on a coarse k-mesh, and r²SCAN's change of stress on a fine one corrects for that, except in magnetic, correlated or nearly gapless insulators. The moduli are Hill's means at 0 K. The DFT code relaxes the crystal and each strained cell's atoms, and gives the stresses. Our own scripts combine them and fit the constants."}, "notes": ["The DFT code strained the relaxed crystal in HSE06. Its stresses are corrected for a coarse k-mesh by runs of r²SCAN."], "values": {"bulk_modulus_in_HSE06_in_GPa": 73, "shear_modulus_in_HSE06_in_GPa": 46, "Young's_modulus_in_HSE06_in_GPa": 113}, "structure": {"cell": {"a": 9.601, "b": 5.463, "c": 4.862}, "sites": [["Li", "8b", 0.1766, 0.1563, 0], ["Ge", "4a", 0, 0.3215, 0.4885], ["O", "4a", 0, 0.3676, 0.8573], ["O", "8b", 0.1527, 0.1819, 0.396]], "relaxed_in": "HSE06", "starting_structure": "a measured one from the Crystallography Open Database"}, "notes_on_the_results": {"notes": ["Elastic constants in GPa (atoms relaxed under strains of about 1%, x along a and y in the plane of a and b): C₁₁ = 135, C₁₂ = 42.9, C₁₃ = 44.9, C₂₂ = 123, C₂₃ = 42.7, C₃₃ = 138, C₄₄ = 57.2, C₅₅ = 46.5, C₆₆ = 38.6.", "A polycrystal, by Hill's mean: bulk modulus 72.9 GPa, shear modulus 45.7 GPa, Young's modulus 113 GPa, Poisson's ratio 0.24.", "Held at the hybrid's lattice and not its own, and with its atoms relaxed, r²SCAN gives a bulk modulus of 73.2 GPa and a shear modulus of 44.7 GPa."]}, "run_times": {"this_calculation": ["r²SCAN relaxation in a fixed cell for the elastic constants (12 atoms, 144 k-points, 6 steps): 64 s on 4 vCPUs (Intel Xeon).", "r²SCAN relaxation in a fixed cell for the elastic constants, 6 runs (12 atoms, 144 k-points): from 19 s (5 steps) to 66 s (7 steps) on 16 vCPUs (Intel Xeon), summing to 4.4 min.", "HSE06 relaxation in a fixed cell for the elastic constants, 6 runs (12 atoms, 36 k-points): from 66 s to 2.5 min (both of those: 3 steps) on 16 vCPUs (AMD EPYC), summing to 10 min.", "r²SCAN single point for the elastic constants, 12 runs (12 atoms): from 5 s (36 k-points) to 17 s (144 k-points) on 4 vCPUs (AMD EPYC), summing to 1.9 min.", "Together these used 4.1 vCPU-hours."]}}